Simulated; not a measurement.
{"formula": "MnCr2SnO6", "space_group": "R3", "property": "lattice thermal conductivity", "of": {"temperature_K": 600}, "method": {"name": "the phonons' Boltzmann equation with three-phonon, four-phonon and isotope scattering but none by spins, and wave-like tunnelling between branches, on forces from r²SCAN+U", "program": "The DFT code, phono3py 4.13 and FourPhonon 1.3, with our own scripts for the force constants", "known_error": "In our test of r²SCAN near 300 K on 44 crystals that are bonded in three dimensions, it lay typically 13% above single crystals' measured values and 50% above polycrystals', and one in ten was off by a factor of 2. None of those was a metal or a magnet, or held hydrogen."}, "notes": ["The crystal is taken as perfectly ordered, and any mixing of its elements on one kind of site, as in a solid solution, would usually lower the conductivity, and greatly if their masses differ widely.", "The conductivity is a mean over directions, for the perfect lattice as it is at 0 K, whether or not that survives to this temperature.", "The force constants were fitted to the forces in 142 randomly displaced supercells, with Born charges found by perturbation theory with PBEsol+U, on the crystal as relaxed in that, with a U of 2.8 eV on Cr and 3.9 eV on Mn.", "The forces are those of the ferrimagnetic state that was calculated, at 0 K. Heat that the spins carry is left out, and so is their scattering of phonons. That scattering would lower the lattice's part, above all where the spins are disordered. In our test at 300 K, MnF₂, MnO and MnTe, and NiO and Fe₂O₃ with a U, came out at 0.7 to 1.4 times their measured conductivities, but Cr₂O₃ at 3.4 times.", "The strongest bonds set the cubic forces' share, which says little of a loosely held atom.", "The carriers' medians are weighted by the heat that each mode carries, and that of the free path needn't be the product of the other two. These medians follow whichever modes still carry the heat, so more scattering can raise them.", "Branches are counted from the lowest at each wavevector.", "The phonons' mesh has 1,089 wavevectors, and a listed mode's share of the heat is that of all its equivalent wavevectors together. The modes nearest Γ also stand for the longer waves that the mesh misses, so their shares, and those of the lowest frequencies, depend on the mesh.", "Tunnelling between branches is in the conductivity, and is left out of the shares of the heat and of the medians.", "The heat capacity and the diffusivity too are the vibrations' alone.", "Wavevectors q are in the reciprocal axes of the conventional cell.", "The values leave out spin–orbit coupling.", "The remaining notes are on the crystal's structure and ground state.", "In our tests on oxides, the gap in r²SCAN with a U missed measured ones by 0.5 eV on average, and was about as often too wide as too narrow.", "r²SCAN+U can choose the wrong magnetic order, or give one to a crystal that really has none."], "values": {"conductivity_W_per_m_K": 6.9, "conductivity_by_axis_W_per_m_K": {"a": 7.0, "b": 7.0, "c": 6.9}, "isotopically_pure_conductivity_W_per_m_K": 7.0, "conductivity_in_100_nm_grains_W_per_m_K": 4.4, "conductivity_by_axis_within_one_100_nm_grain_W_per_m_K": {"a": 4.5, "b": 4.5, "c": 4.3}, "frequency_below_which_heat_is_carried_in_100_nm_grains_cm-1": {"50%": 92, "90%": 227}, "percent_of_heat_by_the_lowest_three_branches_in_100_nm_grains": 84, "lattice_thermal_diffusivity_mm2_per_s": 1.9, "isochoric_heat_capacity_MJ_per_m3_K": 3.56, "heat_carriers": {"median_free_path_nm": 47, "median_speed_km_per_s": 3.7, "median_lifetime_ps": 10, "percent_of_heat_capacity_that_carries_half_the_heat": 0.42}, "frequency_below_which_heat_is_carried_cm-1": {"50%": 74, "90%": 145}, "percent_of_heat_by_frequency_cm-1": {"0 to 50": 23, "50 to 75": 31, "75 to 100": 15, "100 to 125": 16, "125 to 150": 5, "150 to 175": 1, "175 to 200": 2, "200 to 225": 1, "225 to 250": 2, "over 250": 5}, "percent_of_heat_by_branch": {"1": 36, "2": 24, "3": 30, "4": 1, "5": 1, "6": 1, "7 to 30": 7}, "modes_that_carry_the_most_heat": [{"branch": 3, "at": "q = (1/11, 0, 0)", "equivalent_wavevectors": 6, "frequency_cm-1": 52, "speed_km_per_s": 7.5, "lifetime_ps": 32, "percent_of_heat": 9.4}, {"branch": 1, "at": "q = (1/11, 0, 1/3)", "equivalent_wavevectors": 6, "frequency_cm-1": 39, "speed_km_per_s": 3.7, "lifetime_ps": 66, "percent_of_heat": 4.9}, {"branch": 1, "at": "q = (1/11, 0, 0)", "equivalent_wavevectors": 6, "frequency_cm-1": 26, "speed_km_per_s": 4.0, "lifetime_ps": 54, "percent_of_heat": 4.4}, {"branch": 1, "at": "q = (0, 1/11, 1/3)", "equivalent_wavevectors": 6, "frequency_cm-1": 40, "speed_km_per_s": 3.7, "lifetime_ps": 51, "percent_of_heat": 3.8}, {"branch": 3, "at": "q = (0, 0, 1/3)", "equivalent_wavevectors": 2, "frequency_cm-1": 54, "speed_km_per_s": 6.5, "lifetime_ps": 34, "percent_of_heat": 3.5}, {"branch": 2, "at": "q = (1/11, 0, 0)", "equivalent_wavevectors": 6, "frequency_cm-1": 28, "speed_km_per_s": 4.0, "lifetime_ps": 31, "percent_of_heat": 2.6}, {"branch": 3, "at": "q = (1/11, 1/11, 0)", "equivalent_wavevectors": 6, "frequency_cm-1": 88, "speed_km_per_s": 7.1, "lifetime_ps": 11, "percent_of_heat": 2.3}, {"branch": 3, "at": "q = (1/11, 0, 1/3)", "equivalent_wavevectors": 6, "frequency_cm-1": 75, "speed_km_per_s": 6.8, "lifetime_ps": 9.3, "percent_of_heat": 2.3}], "heat_capacity_weighted_anharmonic_linewidth_percent_of_frequency": 2.5, "cubic_forces_at_classical_thermal_displacements_percent_of_harmonic": 20, "four_phonon_percent_of_heat_carrying_phonons_scattering": 7, "tunnelling_percent_of_conductivity": 6}, "structure": {"cell": {"a": 5.184, "c": 13.836}, "sites": [["Mn", "3a", 0, 0, 0], ["Cr", "3a", 0, 0, 0.2136], ["Cr", "3a", 0, 0, 0.7147], ["Sn", "3a", 0, 0, 0.5099], ["O", "9b", 0.0369, 0.3497, 0.7872], ["O", "9b", 0.0584, 0.7022, 0.2837]], "relaxed_in": "r²SCAN+U (U = 1.7 eV on Mn and 1 eV on Cr)", "starting_structure": "a calculated one from the Alexandria database"}, "ground_state": {"method": "r²SCAN+U", "program": "dft", "energy_above_hull_meV_per_atom": 81, "magnetic_order": "ferrimagnetic"}, "notes_on_the_results": {"notes": ["The conductivity would be 7% higher without four-phonon scattering, and unchanged in the relaxation-time approximation.", "Our own correction for the longest sound waves, which phono3py's mesh samples poorly, gives 15% of the conductivity.", "The grains' walls are taken to scatter every phonon. The conductivity in grains includes 0.39 W/(m K) of tunnelling, which was calculated again with the walls' scattering added to the modes' widths. The values by axis within one grain include tunnelling.", "Tunnelling isn't calculated again for the mean values without four-phonon scattering and with one isotope of each element, but is held at 0.39 W/(m K).", "By the fitted force constants, the lowest optical mode at Γ is 166 cm⁻¹, moving the atoms mostly along c, with 72% of its kinetic energy on Mn and 17% on Sn; and the lowest mode of the waves that double the cell, at q = (0, 1/2, 1), is 117 cm⁻¹, moving the atoms mostly along c, with 42% of its kinetic energy on Sn, 26% on Mn, 16% on Cr and 16% on O. A mode can be low because its atoms are heavy, so these shares needn't show which atom is held most loosely.", "A separate calculation of its harmonic spectrum, by frozen waves, found no imaginary mode at its own wavevectors."]}, "run_times": {"this_property": ["Drawing of randomly displaced supercells: 2 s on 4 vCPUs (AMD EPYC).", "r²SCAN+U single point, 110 runs (spin-polarised): from 8 s (40 atoms, 9 k-points) to 43 s (40 atoms, 12 k-points) on 16 vCPUs, summing to 26 min.", "r²SCAN+U single point, 36 runs (30 atoms, spin-polarised): from 18 s (9 k-points) to 26 s (12 k-points) on 4 vCPUs (AMD EPYC), summing to 14 min.", "PBEsol+U single point, 2 runs (10 atoms, spin-polarised): 9 s (98 k-points) and 17 s (7×7×7 k-mesh) on 4 vCPUs (AMD EPYC).", "PBEsol+U relaxation (10 atoms, 98 k-points, spin-polarised, 5 steps): 14 s on 4 vCPUs (AMD EPYC).", "PBEsol+U single point with band energies, 3 runs (10 atoms, 7×7×7 k-mesh, spin-polarised): from 17 s (bands at 7 k-points) to 31 s (bands at 93 k-points) on 4 vCPUs (AMD EPYC), summing to 66 s.", "PBEsol+U DFPT permittivity and Born charges with their ground state (10 atoms, 162 k-points, further k-points of its own for the field's response, spin-polarised): 17 s on 16 vCPUs (AMD EPYC).", "phono3py and FourPhonon, phonon Boltzmann transport with three-phonon scattering and randomly sampled four-phonon processes, after a fit of force constants to given forces (10 atoms, 1,089 three-phonon q-points): 4.2 min on 16 vCPUs (AMD EPYC).", "Together these used 9.2 vCPU-hours."]}}